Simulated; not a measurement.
{"subject": "A step of wet etching: the Si–O bond of Si(CH₃)(OH)₂–OSiH₃, attacked in water by water, helped by HF, with 3 further water molecules", "context": "The cluster is a free molecule that stands for one site of a low-k organosilicate, with no lattice to hold it. The etchant is met in dilute HF. Clusters and etchants are crossed systematically, so this needn't be a workable etch, and one step's rate isn't a film's etch rate.", "cluster_smiles": "C[Si:1](O)(O)[O:2][SiH3]", "etchant_smiles": "[OH2:3].F", "numbered_atoms": "1 is the centre, 2 leaves it, and 3 or an atom like it attacks. Protons on N, O, S and halogens are free to move, so the names are of the starting forms.", "total_charge": 0, "method": {"search": "A learned potential (OrbMol-v2), with a correction for the solvent that we fitted to DFT, searched at random for the complexes, intermediates and saddles, with protons passing directly or by way of the other molecules. It kept only paths on which the named etchant breaks the named bond, though a water may bind the centre too, and which leave the cluster's other bonds whole. So an attack by another of the molecules, on another bond or on a capping group may be faster. Most of that search ran on a quicker network that we taught to copy the potential, which then refined the lowest. All structures are closed shells, so no path by way of radicals, or of the solid's own electrons and holes, was searched.", "structures_and_vibrations": "B3LYP-D4 in PySCF, in a C-PCM continuum of water with SMD's radii (but at least 2 Å for metals), then converged the lowest candidates, followed each saddle downhill to both its ends by relaxations in short steps, and gave the vibrations, by differences of its forces. Its basis is def2-SVP on H to F, and def2-TZVP on heavier atoms without the main groups' f functions, with diffuse functions on N, chalcogens and halogens. Every structure, vibration and energy here is from DFT or beyond. ", "energies": "Final energies are single points by PySCF, in the def2-TZVPD basis with density fitting, in SMD's continuum of water at 25 °C, with SMD18's radii for Br and I and at least 2 Å for each metal. Elements past Kr have def2's scalar-relativistic core potentials, and there is no other relativity, no spin–orbit coupling and no counterpoise correction. The second continuum is C-PCM, with 1.2 times the van der Waals radii (1.32 Å for H, and at least 2.4 Å for metals) and no surface tensions. The values in a vacuum are on the same structures. There most ions with two or more negative charges don't bind their last electrons, which only the basis holds in. CCSD(T) is a composite estimate of its basis limit in a vacuum, with ωB97M-V's solvation energy added: Hartree–Fock in quadruple zeta, MP2's correlation extrapolated from triple and quadruple zeta (both by PySCF), and Psi4's DLPNO-CCSD(T) less its local MP2 in triple zeta, with its normal cut-offs, but for a tight one on pairs and looser ones on triples. The bases are jun-cc-pV(n+d)Z for H, B to F and Al to Cl, cc-pwCVnZ for the d block, and aug-cc-pwCVnZ less its highest diffuse shell for the heavier p block, with core potentials from Cu on. The d block's outer cores and the heavier p block's d shells are correlated, and other cores are frozen. On 14 small reactions of ours, the local approximation was 0.014 eV (0.6% of their mean size) from canonical CCSD(T) on average, and at most 0.04 eV (3%), and bound every complex a little too weakly.", "charges_and_bond_orders": "Charges, Wiberg's bond orders (both in intrinsic atomic orbitals) and frontier levels are ωB97M-V's in SMD. Atoms are numbered by their lines in that point's own structure, and angles are in degrees.", "free_energies": "A free energy adds to each method's energy the zero-point and thermal terms of a rigid rotor and harmonic oscillator, with Grimme's free-rotor entropy for soft modes, at 1 mol/L. Each state is the lowest arrangement that was found for it, with no symmetry number or entropy of conformers, so values are for one bond. Changes of conformer and of hydrogen bonds, the moves of protons away from an intermediate's centre or within the reactants' and products' complexes, and a metal's uptake of water are all taken to be fast.", "barriers_and_rates": "The barrier is the largest rise in free energy along the path, from the separate reactants, their complex, or any intermediate that is reached before that rise's top. B3LYP-D4, with estimated thermal terms, judges which minima off the path are so reached. But where such a minimum seemed deep enough to raise the barrier, and its way in lay within about 30 kJ/mol of that top, ωB97M-V at 25 °C settles it for all methods. Every method's barrier is along the path that is lowest by ωB97M-V, which needn't be its own lowest. Rates are Eyring's, with no tunnelling or recrossing. The continuum is that of pure water at 25 °C at every temperature, which is a rough stand-in for a hot or concentrated bath, and its own entropy is counted in the energy. Bringing molecules together costs a gas's entropy here, so a barrier from the separate reactants probably grows too fast with temperature, by roughly 15 kJ/mol in 100 K, and these rates give no reliable activation energy."}, "known_errors": "These calculations missed their check against measurements, in every method. On 31 measured rates of molecules in water, ωB97M-V's barriers are 13 kJ/mol (17%) off on average, which is over a hundredfold in rate. It orders 49 of 53 clearly different pairs of molecules' rates rightly, but its differences are about as far off as the measured ones are large. Against 19 etch rates of Si, Ge and their compounds, each taken as one site's barrier, it's 27 kJ/mol (30%) off, and orders only 16 of 21 clear pairs rightly, so it doesn't predict selectivities. Its 22 activation energies are 30 kJ/mol (51%) too low on average. No molecule tested an oxidation, fluoride's attack on Si, or any bond of Si or Ge but Si–O, and nothing tested HfO₂, ZrO₂, a low-k film or any III–V compound but AlN. For Si–O bonds, ωB97M-V's barriers are 13 kJ/mol (19%) too high on average for four methylsiloxanes with H₃O⁺ and OH⁻, but 30 (30%) too low against six etch rates of silica. Water's own path also runs in such a bath, so a barrier above water's doesn't mean that this etchant slows the step. In our own tests, three new searches in place of the one, with an earlier and less thorough way of following them up, moved 102 barriers by 4 kJ/mol (6%) on average, 13 of them by over 10, and by at most 26. Converging and vibrating the structures again in a triple-zeta basis on every atom moved 21 smaller cases' barriers by 1.2 kJ/mol (1.4%) on average, and by at most 4. The forces leave out the grid's response. Adding it, on a finer grid, moved 34 structures' free energies by 0.3 kJ/mol on average (0.4% of a typical barrier), and by at most 3.", "separate_reactants": {"about": "The zero of every level is the cluster alone at 1 mol/L, and the etchant together with its waters at 1 mol/L, each in the continuum.", "cluster": {"centre": "Si2", "centre's_charge": 1.86, "centre's_neighbours": [{"atoms": "Si2–O5", "group": "O(Si), which leaves", "length_ang": 1.635, "bond_order": 0.72, "charge": -1.02, "hydrogen_bonds_accepted": 0}, {"atoms": "Si2–C1", "group": "CH₃", "length_ang": 1.839, "bond_order": 0.8, "charge": -0.94, "angle_from_the_leaving_atom": 112}, {"atoms": "Si2–O3", "group": "OH", "length_ang": 1.648, "bond_order": 0.75, "charge": -0.91, "hydrogen_bonds_accepted": 0, "angle_from_the_leaving_atom": 110}, {"atoms": "Si2–O4", "group": "OH", "length_ang": 1.653, "bond_order": 0.74, "charge": -0.92, "hydrogen_bonds_accepted": 0, "angle_from_the_leaving_atom": 104}], "highest_filled_eV": -10.98, "lowest_empty_eV": 0.73}, "etchant_with_its_waters": {"molecules": "HF + 4 H₂O", "highest_filled_eV": -11.544, "imaginary_modes_counted_as_real_per_cm": ["13i"]}}, "mechanism": "direct: no adduct of the new group was found to lie on the path", "lowest_path_found": [{"point": "the reactants' complex", "molecules": "Si₂CH₈O₃ + HF + 4 H₂O", "free_energy_at_25_C_kJ_per_mol": {"ωB97M-V": 20.0, "PBE0-D3(BJ)": 14.0, "r²SCAN-D4": 13.9, "LC-ωPBE-D3(BJ)": 20.0, "ωB97M-V in C-PCM": 24.1}, "energy_without_thermal_terms_by_ωB97M-V_kJ_per_mol": -41.8, "centre": "Si2", "centre's_charge": 1.84, "centre's_neighbours": [{"atoms": "Si2–O5", "group": "O(Si), which leaves", "length_ang": 1.639, "bond_order": 0.71, "charge": -1.01, "hydrogen_bonds_accepted": 0}, {"atoms": "Si2–C1", "group": "CH₃", "length_ang": 1.842, "bond_order": 0.8, "charge": -0.94, "angle_from_the_leaving_atom": 110}, {"atoms": "Si2–O3", "group": "OH", "length_ang": 1.641, "bond_order": 0.78, "charge": -0.93, "hydrogen_bonds_accepted": 0, "angle_from_the_leaving_atom": 111}, {"atoms": "Si2–O4", "group": "OH", "length_ang": 1.651, "bond_order": 0.73, "charge": -0.91, "hydrogen_bonds_accepted": 1, "angle_from_the_leaving_atom": 104}]}, {"point": "saddle 1", "what": "Between the two ends of its descents, Si2–O11 forms, Si2–O5 breaks, H20 moves from F8 to O7, H21 moves from O9 to O5, H24 moves from O10 to O9, H25 moves from O7 to O10 and H27 moves from O11 to F8.", "unstable_mode_per_cm": "282i", "that_mode_mostly_changes": ["O5–H21", "O9–H21"], "free_energy_at_25_C_kJ_per_mol": {"ωB97M-V": 96.3, "PBE0-D3(BJ)": 92.9, "r²SCAN-D4": 83.0, "LC-ωPBE-D3(BJ)": 94.3, "ωB97M-V in C-PCM": 103.5}, "energy_without_thermal_terms_by_ωB97M-V_kJ_per_mol": 31.5, "centre": "Si2", "centre's_charge": 1.77, "centre's_neighbours": [{"atoms": "Si2–O5", "group": "O(Si), which leaves", "length_ang": 1.871, "bond_order": 0.43, "charge": -0.95, "hydrogen_bonds_accepted": 1}, {"atoms": "Si2–C1", "group": "CH₃", "length_ang": 1.87, "bond_order": 0.78, "charge": -0.92, "angle_from_the_leaving_atom": 93}, {"atoms": "Si2–O3", "group": "OH", "length_ang": 1.677, "bond_order": 0.71, "charge": -0.89, "hydrogen_bonds_accepted": 0, "angle_from_the_leaving_atom": 87}, {"atoms": "Si2–O4", "group": "OH", "length_ang": 1.694, "bond_order": 0.68, "charge": -0.88, "hydrogen_bonds_accepted": 1, "angle_from_the_leaving_atom": 89}, {"atoms": "Si2–O11", "group": "OH", "length_ang": 1.834, "bond_order": 0.49, "charge": -0.81, "hydrogen_bonds_accepted": 1, "angle_from_the_leaving_atom": 176}], "other_changing_bonds": [{"atoms": "O5–H21", "length_ang": 1.31, "bond_order": 0.33}, {"atoms": "F8–H27", "length_ang": 1.082, "bond_order": 0.47}, {"atoms": "O9–H21", "length_ang": 1.127, "bond_order": 0.51}, {"atoms": "O9–H24", "length_ang": 1.037, "bond_order": 0.63}, {"atoms": "O10–H24", "length_ang": 1.514, "bond_order": 0.2}, {"atoms": "O11–H27", "length_ang": 1.286, "bond_order": 0.35}]}, {"point": "the products' complex", "molecules": "SiCH₆O₃ + SiH₄O + F⁻ + H₃O⁺ + 2 H₂O", "free_energy_at_25_C_kJ_per_mol": {"ωB97M-V": 42.7, "PBE0-D3(BJ)": 35.6, "r²SCAN-D4": 29.0, "LC-ωPBE-D3(BJ)": 43.0, "ωB97M-V in C-PCM": 49.9}, "energy_without_thermal_terms_by_ωB97M-V_kJ_per_mol": -27.5, "centre": "Si2", "centre's_charge": 1.84, "centre's_neighbours": [{"atoms": "Si2–O5", "group": "OH(Si), which leaves", "length_ang": 3.674, "bond_order": 0, "charge": -0.91, "hydrogen_bonds_accepted": 1}, {"atoms": "Si2–C1", "group": "CH₃", "length_ang": 1.839, "bond_order": 0.82, "charge": -0.94}, {"atoms": "Si2–O3", "group": "OH", "length_ang": 1.644, "bond_order": 0.75, "charge": -0.91, "hydrogen_bonds_accepted": 1}, {"atoms": "Si2–O4", "group": "OH", "length_ang": 1.639, "bond_order": 0.79, "charge": -0.93, "hydrogen_bonds_accepted": 0}, {"atoms": "Si2–O11", "group": "OH", "length_ang": 1.677, "bond_order": 0.68, "charge": -0.87, "hydrogen_bonds_accepted": 1}]}], "barrier": {"at_25_C_kJ_per_mol": {"ωB97M-V": 96.3, "PBE0-D3(BJ)": 92.9, "r²SCAN-D4": 83.0, "LC-ωPBE-D3(BJ)": 94.3, "ωB97M-V in C-PCM": 103.5}, "range_over_the_methods_kJ_per_mol": 20.5, "that_range_as_percent_of_ωB97M-V's_barrier": 21, "by_ωB97M-V_it_runs": "from the separate reactants to saddle 1", "its_parts_by_ωB97M-V_kJ_per_mol": {"energy_in_a_vacuum": 46.4, "the_continuum": -14.9, "zero_point_energy": 4.4, "thermal_enthalpy": -5.8, "minus_T_times_entropy": 66.3}, "the_same_rise_by_the_structures'_B3LYP-D4_kJ_per_mol": 103.5}, "rates": [{"celsius": 25, "barrier_by_ωB97M-V_kJ_per_mol": 96.3, "log10_of_the_rate_per_second_with_1_mol_per_L_of_etchant": {"ωB97M-V": -4.1, "PBE0-D3(BJ)": -3.5, "r²SCAN-D4": -1.8, "LC-ωPBE-D3(BJ)": -3.7, "ωB97M-V in C-PCM": -5.3}, "log10_of_the_dilute_rate_constant_from_the_separate_reactants_by_ωB97M-V_L_per_mol_s": -4.1}, {"celsius": 80, "barrier_by_ωB97M-V_kJ_per_mol": 108.6, "log10_of_the_rate_per_second_with_1_mol_per_L_of_etchant": {"ωB97M-V": -3.2, "PBE0-D3(BJ)": -2.7, "r²SCAN-D4": -1.2, "LC-ωPBE-D3(BJ)": -2.9, "ωB97M-V in C-PCM": -4.3}}], "another_path": {"mechanism": "associative: the centre takes a new group, and the bond breaks afterwards", "points": ["the reactants' complex", {"point": "saddle 2", "what": "Between the two ends of its descents, Si2–O11 forms, H21 moves from O10 to O5, H24 moves from F8 to O9, H25 moves from O7 to O10 and H26 moves from O9 to O7.", "unstable_mode_per_cm": "99i", "that_mode_mostly_changes": ["O10–H21", "Si2–O11", "O5–H21"], "free_energy_at_25_C_kJ_per_mol": {"ωB97M-V": 98.1, "PBE0-D3(BJ)": 98.9, "r²SCAN-D4": 90.2, "LC-ωPBE-D3(BJ)": 97.7, "ωB97M-V in C-PCM": 102.6}, "energy_without_thermal_terms_by_ωB97M-V_kJ_per_mol": 32.9, "note": "By ωB97M-V, with the thermal terms, it lies under a neighbouring minimum, and so is no barrier from that side.", "centre": "Si2", "centre's_charge": 1.79, "centre's_neighbours": [{"atoms": "Si2–O5", "group": "OH(Si), which leaves", "length_ang": 1.836, "bond_order": 0.44, "charge": -0.87, "hydrogen_bonds_accepted": 0}, {"atoms": "Si2–C1", "group": "CH₃", "length_ang": 1.858, "bond_order": 0.79, "charge": -0.93, "angle_from_the_leaving_atom": 97}, {"atoms": "Si2–O3", "group": "OH", "length_ang": 1.658, "bond_order": 0.73, "charge": -0.89, "hydrogen_bonds_accepted": 0, "angle_from_the_leaving_atom": 88}, {"atoms": "Si2–O4", "group": "OH", "length_ang": 1.647, "bond_order": 0.77, "charge": -0.93, "hydrogen_bonds_accepted": 0, "angle_from_the_leaving_atom": 91}, {"atoms": "Si2–O11", "group": "OH₂", "length_ang": 2.062, "bond_order": 0.32, "charge": -0.73, "hydrogen_bonds_accepted": 0, "angle_from_the_leaving_atom": 173}], "other_changing_bonds": [{"atoms": "O5–H21", "length_ang": 1.103, "bond_order": 0.52}, {"atoms": "O7–H25", "length_ang": 1.63, "bond_order": 0.14}, {"atoms": "O10–H21", "length_ang": 1.345, "bond_order": 0.3}], "other_imaginary_modes_counted_as_real_per_cm": ["4i"]}, {"point": "intermediate 1", "what": "an adduct", "molecules": "Si₂CH₁₁O₄⁺ + F⁻ + 3 H₂O", "free_energy_at_25_C_kJ_per_mol": {"ωB97M-V": 101.3, "PBE0-D3(BJ)": 101.7, "r²SCAN-D4": 93.5, "LC-ωPBE-D3(BJ)": 102.1, "ωB97M-V in C-PCM": 106.3}, "energy_without_thermal_terms_by_ωB97M-V_kJ_per_mol": 33.6, "centre": "Si2", "centre's_charge": 1.79, "centre's_neighbours": [{"atoms": "Si2–O5", "group": "OH(Si), which leaves", "length_ang": 1.865, "bond_order": 0.41, "charge": -0.85, "hydrogen_bonds_accepted": 0}, {"atoms": "Si2–C1", "group": "CH₃", "length_ang": 1.857, "bond_order": 0.8, "charge": -0.93, "angle_from_the_leaving_atom": 95}, {"atoms": "Si2–O3", "group": "OH", "length_ang": 1.655, "bond_order": 0.75, "charge": -0.89, "hydrogen_bonds_accepted": 0, "angle_from_the_leaving_atom": 87}, {"atoms": "Si2–O4", "group": "OH", "length_ang": 1.632, "bond_order": 0.79, "charge": -0.95, "hydrogen_bonds_accepted": 0, "angle_from_the_leaving_atom": 94}, {"atoms": "Si2–O11", "group": "OH₂", "length_ang": 2.076, "bond_order": 0.3, "charge": -0.72, "hydrogen_bonds_accepted": 0, "angle_from_the_leaving_atom": 173}]}, {"point": "saddle 3", "what": "Between the two ends of its descents, H27 moves from O11 to F8.", "unstable_mode_per_cm": "132i", "that_mode_mostly_changes": ["F8–H27", "O11–H27"], "free_energy_at_25_C_kJ_per_mol": {"ωB97M-V": 90.7, "PBE0-D3(BJ)": 92.8, "r²SCAN-D4": 84.5, "LC-ωPBE-D3(BJ)": 90.7, "ωB97M-V in C-PCM": 94.2}, "energy_without_thermal_terms_by_ωB97M-V_kJ_per_mol": 28.0, "note": "By ωB97M-V, with the thermal terms, it lies under a neighbouring minimum, and so is no barrier from that side.", "centre": "Si2", "centre's_charge": 1.79, "centre's_neighbours": [{"atoms": "Si2–O5", "group": "OH(Si), which leaves", "length_ang": 1.939, "bond_order": 0.36, "charge": -0.85, "hydrogen_bonds_accepted": 0}, {"atoms": "Si2–C1", "group": "CH₃", "length_ang": 1.862, "bond_order": 0.79, "charge": -0.93, "angle_from_the_leaving_atom": 90}, {"atoms": "Si2–O3", "group": "OH", "length_ang": 1.666, "bond_order": 0.72, "charge": -0.89, "hydrogen_bonds_accepted": 0, "angle_from_the_leaving_atom": 84}, {"atoms": "Si2–O4", "group": "OH", "length_ang": 1.663, "bond_order": 0.73, "charge": -0.91, "hydrogen_bonds_accepted": 0, "angle_from_the_leaving_atom": 86}, {"atoms": "Si2–O11", "group": "OH₂", "length_ang": 1.855, "bond_order": 0.46, "charge": -0.77, "hydrogen_bonds_accepted": 0, "angle_from_the_leaving_atom": 173}], "other_changing_bonds": [{"atoms": "F8–H27", "length_ang": 1.18, "bond_order": 0.37}, {"atoms": "O11–H27", "length_ang": 1.166, "bond_order": 0.46}]}, {"point": "intermediate 2", "what": "an adduct", "molecules": "Si₂CH₁₀O₄ + HF + 3 H₂O", "free_energy_at_25_C_kJ_per_mol": {"ωB97M-V": 87.3, "PBE0-D3(BJ)": 91.1, "r²SCAN-D4": 85.4, "LC-ωPBE-D3(BJ)": 91.2, "ωB97M-V in C-PCM": 89.5}, "energy_without_thermal_terms_by_ωB97M-V_kJ_per_mol": 20.1, "centre": "Si2", "centre's_charge": 1.79, "centre's_neighbours": [{"atoms": "Si2–O5", "group": "OH(Si), which leaves", "length_ang": 2.074, "bond_order": 0.28, "charge": -0.85, "hydrogen_bonds_accepted": 0}, {"atoms": "Si2–C1", "group": "CH₃", "length_ang": 1.859, "bond_order": 0.8, "charge": -0.92, "angle_from_the_leaving_atom": 86}, {"atoms": "Si2–O3", "group": "OH", "length_ang": 1.664, "bond_order": 0.73, "charge": -0.89, "hydrogen_bonds_accepted": 0, "angle_from_the_leaving_atom": 81}, {"atoms": "Si2–O4", "group": "OH", "length_ang": 1.675, "bond_order": 0.7, "charge": -0.88, "hydrogen_bonds_accepted": 1, "angle_from_the_leaving_atom": 84}, {"atoms": "Si2–O11", "group": "OH", "length_ang": 1.774, "bond_order": 0.55, "charge": -0.83, "hydrogen_bonds_accepted": 1, "angle_from_the_leaving_atom": 174}]}, {"point": "saddle 4", "what": "Between the two ends of its descents, Si2–O5 breaks.", "unstable_mode_per_cm": "102i", "that_mode_mostly_changes": ["Si2–O5"], "free_energy_at_25_C_kJ_per_mol": {"ωB97M-V": 84.9, "PBE0-D3(BJ)": 90.6, "r²SCAN-D4": 85.5, "LC-ωPBE-D3(BJ)": 90.8, "ωB97M-V in C-PCM": 87.1}, "energy_without_thermal_terms_by_ωB97M-V_kJ_per_mol": 18.9, "note": "By ωB97M-V, with the thermal terms, it lies under a neighbouring minimum, and so is no barrier from that side.", "centre": "Si2", "centre's_charge": 1.8, "centre's_neighbours": [{"atoms": "Si2–O5", "group": "OH(Si), which leaves", "length_ang": 2.232, "bond_order": 0.21, "charge": -0.86, "hydrogen_bonds_accepted": 0}, {"atoms": "Si2–C1", "group": "CH₃", "length_ang": 1.852, "bond_order": 0.81, "charge": -0.92, "angle_from_the_leaving_atom": 84}, {"atoms": "Si2–O3", "group": "OH", "length_ang": 1.674, "bond_order": 0.7, "charge": -0.88, "hydrogen_bonds_accepted": 1, "angle_from_the_leaving_atom": 81}, {"atoms": "Si2–O4", "group": "OH", "length_ang": 1.742, "bond_order": 0.6, "charge": -0.83, "hydrogen_bonds_accepted": 1, "angle_from_the_leaving_atom": 178}, {"atoms": "Si2–O9", "group": "OH", "length_ang": 1.658, "bond_order": 0.74, "charge": -0.89, "hydrogen_bonds_accepted": 0, "angle_from_the_leaving_atom": 79}], "other_imaginary_modes_counted_as_real_per_cm": ["9i"]}, "the products' complex"], "barrier_at_25_C_kJ_per_mol": {"ωB97M-V": 101.3, "PBE0-D3(BJ)": 101.7, "r²SCAN-D4": 93.5, "LC-ωPBE-D3(BJ)": 102.1, "ωB97M-V in C-PCM": 106.3}}, "net_reaction": {"about": "That bond's reaction with the neutral reagent, between separate molecules in the continuum with no explicit water, each at 1 mol/L but for water, which is pure. Against eight measured equilibria, ωB97M-V's net reactions are 28 kJ/mol (109%) too favourable for the four in which HF replaces a borate's OH, and 6 (47%) off on average for the rest.", "smiles": "C[Si](O)(O)O[SiH3] + O >> C[Si](O)(O)O + O[SiH3]", "free_energy_at_25_C_kJ_per_mol": {"ωB97M-V": 4.8, "PBE0-D3(BJ)": 5.0, "r²SCAN-D4": 4.0, "LC-ωPBE-D3(BJ)": 6.6, "CCSD(T)": 6.9, "ωB97M-V in C-PCM": 5.6}, "energy_without_thermal_terms_by_ωB97M-V_kJ_per_mol": 19.6}, "other_saddles_or_held_points": {"about": "These are the structures' own B3LYP-D4 energies, with no thermal terms, above the reactants' complex. None is on the paths above.", "list": [{"between": ["the reactants' complex", "an adduct"], "is_a_saddle": true, "energy_kJ_per_mol": 51.3, "changing_bonds_ang": ["Si–F 2.17"]}, {"between": ["the reactants' complex", "an adduct"], "is_a_saddle": true, "energy_kJ_per_mol": 70.8, "changing_bonds_ang": ["Si–O 2.23"]}, {"between": ["an adduct", "an adduct"], "is_a_saddle": true, "energy_kJ_per_mol": 74.7, "changing_bonds_ang": ["O–H 1.35", "O–H 1.09"]}, {"between": ["the reactants' complex", "intermediate 2"], "is_a_saddle": true, "energy_kJ_per_mol": 90.3, "changing_bonds_ang": ["Si–O 1.89", "O–H 1.24", "F–H 1.19", "O–H 1.18", "O–H 1.03", "O–H 1.56", "O–H 1.16"]}, {"between": ["the products' complex", "an adduct"], "is_a_saddle": true, "energy_kJ_per_mol": 93.2, "changing_bonds_ang": ["Si–O 1.87", "O–H 1.24", "F–H 1.23", "O–H 1.17", "O–H 1.13"]}, {"between": ["the reactants' complex", "an adduct"], "is_a_saddle": true, "energy_kJ_per_mol": 101.9, "changing_bonds_ang": ["Si–O 2.17", "O–H 1.09", "F–H 1.28", "O–H 1.36", "O–H 1.10"]}, {"between": ["an adduct", "a side reaction's product"], "is_a_saddle": true, "energy_kJ_per_mol": 109.2, "changing_bonds_ang": ["Si–O 2.50", "O–H 1.69", "O–H 1.44", "O–H 1.07"]}, {"between": ["an adduct", "a side reaction's product"], "is_a_saddle": true, "energy_kJ_per_mol": 117.3, "changing_bonds_ang": ["Si–O 2.50", "O–H 1.44", "O–H 1.72", "O–H 1.06"]}]}, "starts_in_the_search": 8653, "series": ["Si–OSiH₃, with OH or CH₃ on the centre, in which what changes is the number of CH₃ groups on the centre", "Si(OH)₂R–OSiH₃, in which what changes is the group R on the centre", "Si(CH₃)(OH)₂–OSiH₃ with each etchant"], "structures_ang": {"the separate cluster": ["C -0.397 -0.706 -1.971", "Si 0.187 -0.639 -0.228", "O 1.637 -1.423 -0.179", "O -0.876 -1.294 0.856", "O 0.368 0.902 0.288", "Si 0.000 2.008 1.450", "H -0.552 -1.749 -2.290", "H -1.351 -0.166 -2.078", "H 0.341 -0.245 -2.646", "H 2.095 -1.509 0.671", "H -1.137 -2.221 0.750", "H 0.542 1.575 2.761", "H 0.614 3.298 1.059", "H -1.471 2.168 1.558"], "the reactants' complex": ["C -0.307 -3.147 1.393", "Si -0.064 -1.602 0.421", "O -1.515 -1.160 -0.205", "O 0.582 -0.385 1.330", "O 1.033 -1.848 -0.772", "Si 1.689 -1.448 -2.221", "O -1.059 0.998 2.915", "F -1.491 3.169 1.359", "O 2.024 1.663 0.266", "O -0.211 2.834 -0.611", "O -1.554 0.909 -2.019", "H 0.647 -3.486 1.827", "H -0.706 -3.955 0.759", "H -1.017 -2.975 2.218", "H -1.558 -0.409 -0.843", "H -0.018 0.105 1.960", "H 2.756 -0.435 -2.028", "H 0.650 -0.890 -3.123", "H 2.271 -2.668 -2.828", "H -0.646 1.289 3.742", "H -1.236 1.825 2.410", "H 2.624 1.339 -0.424", "H 0.659 2.420 -0.344", "H 1.594 0.855 0.643", "H -0.675 2.156 -1.164", "H -0.916 3.020 0.470", "H -1.116 0.626 -2.839", "H -2.439 1.199 -2.291"], "saddle 1": ["C 1.032 0.593 1.129", "Si 0.913 -0.497 -0.387", "O 2.170 -0.575 -1.494", "O -0.484 -1.400 -0.706", "O 0.214 0.879 -1.445", "Si 0.822 1.505 -2.854", "O -1.860 -1.846 1.635", "F 0.640 -2.526 2.654", "O -1.844 1.824 -0.546", "O -2.458 0.786 1.702", "O 1.574 -1.920 0.563", "H 0.534 1.564 1.007", "H 0.617 0.094 2.016", "H 2.099 0.783 1.337", "H 2.879 -1.198 -1.283", "H -1.085 -0.976 -1.335", "H -0.133 2.564 -3.270", "H 2.153 2.128 -2.659", "H 0.896 0.490 -3.931", "H -1.104 -2.100 2.202", "H -0.881 1.407 -0.956", "H -1.732 2.779 -0.400", "H -1.446 -1.789 0.741", "H -2.071 1.398 0.372", "H -2.225 -0.184 1.745", "H -1.940 1.205 2.407", "H 1.075 -2.247 1.703", "H 1.646 -2.742 0.052"], "the products' complex": ["C 2.816 -0.611 -1.935", "Si 1.219 -0.319 -1.071", "O 0.398 -1.729 -0.871", "O 0.331 0.786 -1.892", "O -1.506 2.026 -0.314", "Si -0.964 3.375 0.485", "O 0.107 -2.949 1.605", "F -2.407 0.116 1.155", "O -2.253 -1.640 -0.827", "O -0.358 -0.484 2.260", "O 1.460 0.228 0.496", "H 3.384 -1.413 -1.437", "H 2.643 -0.909 -2.981", "H 3.433 0.302 -1.934", "H -0.603 -1.697 -0.919", "H -0.392 1.242 -1.390", "H -2.090 4.096 1.130", "H -0.331 4.237 -0.538", "H 0.031 3.014 1.526", "H 0.910 -3.322 2.002", "H -1.903 1.293 0.243", "H -2.645 -1.244 -1.621", "H -0.228 -1.487 2.143", "H -2.406 -0.981 -0.104", "H -1.294 -0.226 1.800", "H 0.364 -2.675 0.693", "H 1.928 1.067 0.631", "H 0.355 -0.096 1.665"], "saddle 2": ["C -0.042 0.840 1.437", "Si 1.105 0.266 0.093", "O 2.569 1.015 -0.111", "O 0.738 -1.088 -0.771", "O 0.445 1.334 -1.247", "Si 1.206 2.597 -2.073", "O -2.986 -0.650 0.065", "F 0.826 -3.055 0.974", "O -1.713 -2.653 1.389", "O -1.853 0.754 -1.858", "O 2.045 -0.971 1.449", "H -0.812 1.528 1.060", "H -0.543 -0.020 1.907", "H 0.531 1.360 2.221", "H 3.306 0.694 0.427", "H 0.736 -1.939 -0.267", "H 0.159 3.126 -2.974", "H 1.634 3.635 -1.115", "H 2.346 2.085 -2.860", "H -3.247 -0.044 0.774", "H -0.586 1.074 -1.539", "H -2.167 -3.498 1.255", "H -1.858 0.199 -2.655", "H -0.746 -2.844 1.235", "H -2.264 0.195 -1.127", "H -2.472 -1.369 0.519", "H 1.598 -1.895 1.416", "H 2.045 -0.676 2.374"], "intermediate 1": ["C -0.233 0.812 1.378", "Si 0.995 0.199 0.127", "O 2.508 0.852 -0.022", "O 0.663 -1.135 -0.751", "O 0.475 1.375 -1.223", "Si 1.420 2.470 -2.101", "O -2.924 -0.932 -0.414", "F -1.141 -2.734 0.069", "O 0.215 -2.981 2.224", "O -1.891 1.024 -1.883", "O 1.824 -1.017 1.591", "H 0.283 1.429 2.131", "H -1.023 1.421 0.918", "H -0.701 -0.032 1.905", "H 3.235 0.428 0.455", "H -0.019 -1.797 -0.422", "H 0.469 3.091 -3.050", "H 1.978 3.490 -1.192", "H 2.484 1.758 -2.836", "H -2.264 -1.661 -0.223", "H -0.547 1.247 -1.514", "H -0.337 -2.761 2.990", "H -2.292 0.282 -1.338", "H -0.396 -2.938 1.429", "H -2.422 1.813 -1.689", "H -3.670 -1.368 -0.852", "H 1.222 -1.778 1.887", "H 2.088 -0.558 2.406"], "saddle 3": ["C 0.384 0.908 1.383", "Si 1.155 -0.182 0.086", "O 2.712 0.133 -0.417", "O 0.212 -1.260 -0.758", "O 0.679 1.105 -1.284", "Si 1.705 1.922 -2.342", "O -2.114 -1.634 1.937", "F 0.054 -3.153 1.480", "O -1.817 1.359 -1.580", "O -3.069 -0.731 -0.463", "O 1.722 -1.531 1.226", "H 0.939 1.858 1.449", "H -0.651 1.156 1.101", "H 0.368 0.444 2.380", "H 3.404 -0.441 -0.060", "H 0.017 -2.102 -0.314", "H 2.438 0.972 -3.202", "H 0.799 2.752 -3.171", "H 2.629 2.790 -1.587", "H -1.768 -0.881 2.441", "H -0.347 1.222 -1.406", "H -2.133 2.165 -1.144", "H -4.019 -0.597 -0.327", "H -2.294 0.605 -1.132", "H -2.721 -1.044 0.412", "H -1.332 -2.220 1.798", "H 0.932 -2.365 1.427", "H 2.117 -1.251 2.067"], "intermediate 2": ["C 0.372 0.768 1.431", "Si 1.164 -0.207 0.059", "O 2.660 0.262 -0.497", "O 0.201 -1.144 -0.941", "O 0.565 1.334 -1.193", "Si 1.471 1.961 -2.457", "O -2.411 -1.513 2.065", "F -0.005 -2.905 2.061", "O -1.969 1.846 -1.111", "O -2.536 -0.739 -0.610", "O 1.718 -1.627 0.966", "H 0.832 1.766 1.502", "H -0.700 0.915 1.230", "H 0.475 0.263 2.402", "H 3.381 -0.374 -0.377", "H 0.317 -2.099 -0.826", "H 0.533 2.799 -3.244", "H 2.569 2.804 -1.942", "H 1.997 0.875 -3.311", "H -1.576 -2.026 2.090", "H -0.426 1.571 -1.153", "H -2.190 2.427 -0.367", "H -2.599 -0.985 0.343", "H -2.313 0.945 -0.860", "H -1.601 -0.946 -0.828", "H -3.095 -2.139 2.350", "H 0.747 -2.370 1.605", "H 2.420 -1.464 1.615"], "saddle 4": ["C -1.028 1.240 -0.183", "Si 0.368 0.425 -1.086", "O 1.375 -0.603 -0.231", "O 1.435 1.796 -1.201", "O -0.961 -1.367 -1.007", "Si -1.104 -2.499 -2.222", "O 0.580 -0.934 2.439", "F 1.896 3.037 0.835", "O 0.218 0.064 -2.697", "O -1.705 -1.981 1.435", "O 0.575 1.804 2.985", "H -0.779 2.276 0.087", "H -1.282 0.691 0.734", "H -1.925 1.254 -0.822", "H 2.276 -0.264 -0.115", "H 2.250 1.695 -1.721", "H 0.229 -2.937 -2.692", "H -1.826 -3.662 -1.648", "H -1.886 -1.948 -3.350", "H 0.549 0.017 2.698", "H 0.933 -0.905 1.523", "H -2.490 -1.475 1.695", "H 0.684 0.644 -3.317", "H 1.076 2.035 3.782", "H -1.278 -1.614 -0.081", "H -0.948 -1.571 1.933", "H 1.720 2.535 -0.027", "H 1.050 2.248 2.253"]}, "run_times": ["search by a learned potential (OrbMol-v2) plus a model of solvation (28 atoms): 985 s on 32 vCPUs (AMD EPYC).", "convergence of saddles, with the descents to their ends, by B3LYP-D4 in C-PCM water, in PySCF, 18 runs (28 atoms): 93 to 1,406 s each on 8 vCPUs (AMD EPYC, Intel Xeon).", "relaxation of the lowest candidates by B3LYP-D4 in C-PCM water, in PySCF, 6 runs (28 atoms): 153 to 589 s each on 8 vCPUs (AMD EPYC, Intel Xeon).", "vibrations by B3LYP-D4 in C-PCM water, in PySCF, 8 runs (28 atoms): 845 to 1,168 s each on 16 vCPUs (AMD EPYC, Intel Xeon).", "def2-TZVPD single points in PySCF, in four functionals in SMD water, and in ωB97M-V also in C-PCM and a vacuum, 19 runs (3 to 28 atoms): 18 to 1,427 s each on 4 vCPUs (AMD EPYC, Intel Xeon).", "search by a learned potential (OrbMol-v2) plus a model of solvation, 4 runs (11 to 14 atoms): 84 to 386 s each on 16 vCPUs (AMD EPYC, Intel Xeon).", "relaxation of the lowest candidates by B3LYP-D4 in C-PCM water, in PySCF, 6 runs (3 to 14 atoms): 17 to 193 s each on 4 vCPUs (AMD EPYC).", "vibrations by B3LYP-D4 in C-PCM water, in PySCF, 6 runs (3 to 14 atoms): 7 to 393 s each on 4 vCPUs (AMD EPYC).", "search by a learned potential (OrbMol-v2) plus a model of solvation, 2 runs (3 to 6 atoms): 10 to 18 s each on 4 vCPUs (AMD EPYC)."]}